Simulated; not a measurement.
{"formula": "Ba2SrPd2", "space_group": "P4/mbm", "property": "relaxed structure and formation energy", "method": {"name": "r²SCAN", "program": "dft", "known_error": "On alloys and other crystals with few anions or none in our tests, it missed measured formation enthalpies by 0.05 eV per atom and volumes by 1.5% on average. Its competing phases and elements may have used any of our builds. Put on one zero, their energies agreed within 0.13 meV per atom in nine of ten, but about one magnetic run in fifty ended in another state."}, "notes": ["A learned potential took the relaxation's first steps, and DFT finished it. No distortion of lower symmetry was looked for, except any that an order of spins or orbitals brings, so the crystal may be unstable against one.", "The hull is built from a list of measured and predicted phases of these elements, in the same method. Most of those were relaxed by a learned potential and then loosely by DFT, which in a few left the potential's cell as it was.", "In our tests the cohesive energies of 22 transition metals missed by 0.4 eV per atom on average, and a compound carries its elements' errors in proportion.", "The states at the Fermi level are averaged over about 0.1 eV.", "The formation energy is relative to bcc Ba, fcc Sr (ferromagnetic in r²SCAN, unlike the real metal; the moments lower that metal by about 8 meV per Sr atom) and fcc Pd (ferromagnetic in r²SCAN, unlike the real metal; the moments lower that metal by about 10 meV per Pd atom).", "Our list of phases has no other structure of this formula, so none was compared."], "structure": {"cell": {"a": 8.427, "c": 4.679}, "sites": [["Ba", "4g", 0.1611, 0.6611, 0], ["Sr", "2b", 0, 0, 0.5], ["Pd", "4h", 0.3772, 0.8772, 0.5]], "relaxed_in": "r²SCAN", "before_relaxation": {"source": "a calculated one from the Open Quantum Materials Database", "space_group": "P4/mbm", "cell": {"a": 8.464, "c": 4.671}, "sites": [["Ba", "4g", 0.1615, 0.6615, 0], ["Sr", "2b", 0, 0, 0.5], ["Pd", "4h", 0.3739, 0.8739, 0.5]]}}, "values": {"formation_energy_eV_per_atom": -0.474, "energy_above_hull_meV_per_atom": 43, "cohesive_energy_eV_per_atom": 3.29, "band_gap_eV": 0.0, "states_at_fermi_level_per_eV_per_atom": 0.29, "unenhanced_sommerfeld_coefficient_mJ_per_K2_per_mol_of_atoms": 0.69, "density_g_per_cm3": 5.75, "volume_Å3_per_atom": 33.22, "magnetic_order": "none", "dimensions_of_bonding": 3, "is_polar": false, "nearest_neighbours_Å": {"Pd–Pd": 2.93, "Sr–Pd": 3.34, "Ba–Pd": 3.36}, "neighbours": {"Ba": "6 Pd (4 at 3.36 and 2 at 3.48 Å), 1 Ba at 3.84 Å and 4 Sr at 3.93 Å", "Sr": "4 Pd at 3.34 Å and 8 Ba at 3.93 Å [distorted cuboctahedron]", "Pd": "1 Pd at 2.93 Å, 2 Sr at 3.34 Å and 6 Ba (4 at 3.36 and 2 at 3.48 Å)"}, "lowest_mixture_of_other_formulas": [{"formula": "Ba2Pd", "space_group": "R3m", "share_of_atoms": 0.4, "formation_energy_eV_per_atom": -0.452, "structure_is_from": "OQMD"}, {"formula": "Sr3Pd2", "space_group": "R-3", "share_of_atoms": 0.333, "formation_energy_eV_per_atom": -0.538, "structure_is_by_analogy": true}, {"formula": "BaPd", "space_group": "P6_3/mmc", "share_of_atoms": 0.267, "formation_energy_eV_per_atom": -0.589, "structure_is_from": "the Materials Project"}], "energy_above_that_mixture_meV_per_atom": 43}, "notes_on_the_results": {"notes": ["No lower state came from starting with parallel spins.", "It has no gap, as the valence and conduction bands overlap, by at least 0.29 eV."]}, "run_times": {"relaxation_and_ground_state": ["The learned potential PET-MAD, first guess at the structure, which DFT may not use (10 atoms): 11 s on 4 vCPUs (AMD EPYC).", "r²SCAN single point, 5 runs (10 atoms): from 11 s (90 k-points, light settings) to 22 s (252 k-points) on 4 vCPUs (AMD EPYC), summing to 88 s.", "r²SCAN relaxation (10 atoms, 128 k-points, 5 steps): 11 s on 16 vCPUs (AMD EPYC).", "r²SCAN single point with band energies, 2 runs (10 atoms, 160 k-points): 13 s (bands at 98 k-points) and 14 s (bands at 239 k-points) on 16 vCPUs (AMD EPYC).", "r²SCAN single point with band energies (10 atoms, 160 k-points, bands at 28 k-points): 20 s on 4 vCPUs (AMD EPYC).", "Together these used 18 vCPU-minutes."]}}